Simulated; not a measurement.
{"formula": "Nb6VPt", "space_group": "Pm-3", "property": "magnetic ordering temperature, exchange couplings and magnons", "method": {"name": "r²SCAN linear response, with a classical Monte Carlo", "program": "The DFT code and UppASD 6.0.2"}, "notes": ["The spins are turned slightly, with all the electrons free to relax, and the energy is mapped on E = −Σ J e·e over pairs of unit vectors, so a positive J favours parallel spins.", "The Curie–Weiss temperature is much rougher than an ordering temperature, and can have the wrong sign where couplings compete.", "A coupling's neighbours are the number of such pairs that an atom of its first site has, on average.", "The values leave out spin–orbit coupling.", "The remaining notes are on the crystal's structure and ground state.", "r²SCAN can give a metal moments that are too large, or that the real one lacks, and can choose the wrong order."], "caution": "Some of these results are doubtful; see the notes after them.", "values": {"curie_temperature_K": 185, "mean_field_temperature_K": 257, "curie_weiss_temperature_K": 257, "model_keeps_the_order": true, "magnon_bandwidth_meV": 171, "spin_wave_stiffness_meV_Å2": 463, "exchange_stiffness_pJ_per_m": 2.1, "mean_spins_with_what_they_induce_μB": {"V": 1.56}, "chief_couplings": [{"pair": "V–V", "distance_Å": 5.17, "neighbours": 6, "J_meV": 11.4}, {"pair": "V–V", "distance_Å": 7.32, "neighbours": 12, "J_meV": -1.3}, {"pair": "V–V", "distance_Å": 10.35, "neighbours": 6, "J_meV": 3.0}, {"pair": "V–V", "distance_Å": 11.57, "neighbours": 12, "J_meV": -0.8}, {"pair": "V–V", "distance_Å": 11.57, "neighbours": 12, "J_meV": 0.5}]}, "structure": {"cell": {"a": 5.174}, "sites": [["Nb", "6f", 0.2485, 0, 0.5], ["V", "1a", 0, 0, 0], ["Pt", "1b", 0.5, 0.5, 0.5]], "relaxed_in": "r²SCAN", "starting_structure": "a calculated one from the Alexandria database"}, "ground_state": {"method": "r²SCAN", "program": "dft", "energy_above_hull_meV_per_atom": 20, "magnetic_order": "ferromagnetic"}, "notes_on_the_results": {"notes": ["In this calculation it is a metal.", "All of one atom's couplings add up to: V +66.3 meV. The model fades them out between 12 and 24 Å, and each sum is of the faded ones, though the chief couplings are given whole.", "In the model this order is stable against every small turn, so no spiral, canting or other order lies lower.", "Couplings that oppose this order cancel 32% of those that favour it. The Monte Carlo's figure is sensitive to errors in that share.", "The magnons are from linear spin-wave theory without anisotropy. The higher magnons would be broadened by the electrons' spin flips.", "The response is on a k-mesh of 686 points, with a smearing of 0.1 eV.", "A metal's distant couplings converge slowly. In our test on 142 metals of up to 16 atoms, by the force theorem, a k-mesh 1.5 times as fine, with the couplings faded out by 36 Å, changed the mean-field temperature by a median 1%. It changed those stiffnesses and magnon speeds that we would give as values by a median 3%, and one in ten by over 14%, and it reversed the order's stability against small turns in 9 of the metals."]}, "run_times": {"this_property": ["r²SCAN single point (8 atoms, 108 k-points, spin-polarised, light settings): 8 s on 4 vCPUs (AMD EPYC).", "r²SCAN single point with exchange couplings (8 atoms, 686 k-points, spin-polarised): 12 min on 4 vCPUs (Intel Xeon).", "UppASD, classical Heisenberg Monte Carlo temperature scan with the model's ground state and spin waves (1 spin and 218 couplings per cell, supercells of some thousands of spins): 6.5 min on 2 vCPUs (AMD EPYC).", "Together these used 60 vCPU-minutes."]}}